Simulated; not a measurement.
{"formula": "Zr4PtAu3", "space_group": "Cm", "property": "magnetic ground state among collinear orders", "method": {"name": "r²SCAN", "program": "dft", "known_error": "On metals with no moment on V to Ni or in an f shell in our tests, it told rightly whether a magnet has a net moment or is an antiferromagnet in 4 of 7, gave moments to 7 of 18 that have no magnetic order, and made weak magnets' moments several times too large. Its competing phases and elements may have used any of our builds. Put on one zero, their energies agreed within 0.13 meV per atom in nine of ten, but about one magnetic run in fifty ended in another state."}, "notes": ["The moments are spins alone, and a site's is that within a sphere whose radius is about 0.4 of its atom's shortest bond.", "A label such as Zr1 counts that element's sites, in the structure's order.", "The values with spin–orbit coupling rest on a further run, with no atom moved and the spins started along c. All the others leave it out.", "The polarisation is averaged over about 0.1 eV.", "This is the lowest state found from seven collinear starts."], "caution": "Some of these results are doubtful; see the notes after them.", "structure": {"cell": {"a": 7.093, "b": 8.597, "c": 5.597, "beta": 109.57}, "sites": [["Zr", "2a", 0, 0, 0], ["Zr", "2a", 0.482, 0, 0.9767], ["Zr", "4b", 0.1378, 0.2781, 0.5606], ["Pt", "2a", 0.3352, 0, 0.4645], ["Au", "2a", 0.9038, 0, 0.464], ["Au", "4b", 0.2697, 0.2529, 0.1041]], "relaxed_in": "r²SCAN", "starting_structure": "a calculated one, made by putting other elements into a structure from the Materials Project or the Crystallography Open Database and relaxing it with the learned potential PET-OMat"}, "values": {"magnetic_order": "ferromagnetic", "kind_of_order_is_decided_in_this_method": false, "net_moment_μB_per_formula_unit": 0.42, "magnetisation_T": 0.03, "site_moments_μB": {"Zr1": 0.05, "Zr2": 0.05, "Zr3": 0.04}, "spin_polarisation_at_fermi_level_percent": 10, "with_spin_orbit": {"net_spin_moment_μB_per_formula_unit": 0.28}, "without_it_on_the_same_k_points": {"net_spin_moment_μB_per_formula_unit": 0.32}}, "ground_state": {"method": "r²SCAN", "program": "dft", "energy_above_hull_meV_per_atom": 25}, "notes_on_the_results": {"notes": ["Its moments are too faint for the states to be ranked, so the kind of order isn't decided.", "DFT often gives a metal weak moments that the real one lacks, so this one's may not be real."]}}